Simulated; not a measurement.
{"formula": "BaTa2N4", "space_group": "Cc", "property": "second-order optical susceptibility", "method": {"name": "r²SCAN perturbation theory to third order, for the electrons at low frequency with the ions held", "program": "The DFT code, with our own scripts for the figures over directions", "known_error": "In our tests on 17 crystals with gaps over 1.5 eV in r²SCAN, a main entry was typically 15% from the one measured with infrared light and at worst 3 times it, in NaNO₂, and small entries were far rougher."}, "notes": ["The response has local fields but no excitons, and keeps r²SCAN's own gap, which is about 3.0 eV on its k-mesh, though a mesh can miss the band edges.", "d is half of χ⁽²⁾, in Voigt's notation with x along a, y along b and z normal to both. Symmetry, and Kleinman's at low frequency, gives the entries that aren't listed, and all change sign in the inverted crystal.", "A powder's d is Kurtz and Perry's root mean square over orientations, which ignores phase matching. The largest d is a size, without its sign.", "The values leave out spin–orbit coupling.", "The remaining notes are on the crystal's structure and ground state.", "The gap in r²SCAN is typically 20 to 30% too narrow, by our tests."], "caution": "The crystal's structure or ground state is in some doubt; see the notes after the results.", "values": {"powder_d_pm_per_V": 7.7, "largest_d_with_pump_and_harmonic_polarised_alike_pm_per_V": 11.8, "light_polarised_for_that_d": "along a", "d_pm_per_V": {"d11": 11.8, "d32": 7.65, "d13": -6.62, "d33": -6.13, "d12": -0.45, "d31": -0.39}, "refractive_indices_for_light_polarised": {"at θ = 62° from z and φ = 180° from x": 2.184, "along b": 2.315, "at θ = 28° from z and φ = 0° from x": 2.332}, "miller_ratio_pm_per_V": 0.105}, "structure": {"cell": {"a": 8.543, "b": 13.991, "c": 6.14, "beta": 132.33}, "sites": [["Ba", "4a", 0, 0.1111, 0], ["Ta", "4a", 0.0827, 0.4337, 0.7185], ["Ta", "4a", 0.266, 0.2245, 0.7566], ["N", "4a", 0.0222, 0.2399, 0.3421], ["N", "4a", 0.1903, 0.4821, 0.5446], ["N", "4a", 0.2236, 0.3175, 0.9411], ["N", "4a", 0.2824, 0.0967, 0.9079]], "relaxed_in": "r²SCAN", "starting_structure": "a calculated one from the Alexandria database"}, "ground_state": {"method": "r²SCAN", "program": "dft", "energy_above_hull_meV_per_atom": 34, "magnetic_order": "none"}, "notes_on_the_results": {"notes": ["Miller's ratio is the powder's d over the cube of the mean linear susceptibility. The run bounds its own numerical error at 0.01 pm/V in an entry of d.", "The remaining notes are on the crystal's structure and ground state.", "The crystal lies 34 meV per atom above another structure of this formula, one from the Materials Project in space group Pa-3."]}, "run_times": {"this_property": ["r²SCAN DFPT Raman tensors and χ⁽²⁾ with their ground state (14 atoms, 3×3×3 k-mesh, further k-points of its own for the field's response): 2.6 min on 16 vCPUs (Intel Xeon)."]}}